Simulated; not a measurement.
{"formula": "BaSrLa4O8", "space_group": "Pmc2_1", "property": "elastic stiffness", "method": {"name": "r²SCAN, from the stresses under strains of about 1% with the atoms relaxed, at 0 K", "program": "dft", "known_error": "In our tests of r²SCAN on semiconductors and insulators without moments, the bulk modulus was typically 6% from the measured one (167 crystals), and the shear modulus 4%, mostly too high (57)."}, "notes": ["The constants are the independent ones, in Voigt's notation, with x along a and y in the plane of a and b.", "The first three moduli are a polycrystal's, as Hill's means of Reuss's and Voigt's bounds, and they give the sound speeds and the Debye temperature. The hydrostatic bulk modulus is a single crystal's, in the limit of zero pressure. The minimum conductivity is Cahill's estimate of what vibrations alone would carry in the same solid fully disordered, at high temperature, and isn't the crystal's.", "An elastically stable crystal can still have unstable vibrations.", "The remaining notes are on the crystal's structure and ground state.", "The gap in r²SCAN is typically 20 to 30% too narrow, by our tests."], "structure": {"cell": {"a": 3.682, "b": 12.529, "c": 10.516}, "sites": [["Ba", "2a", 0, 0.1042, 0], ["Sr", "2b", 0.5, 0.3924, 0.4954], ["La", "2a", 0, 0.146, 0.3376], ["La", "2a", 0, 0.368, 0.8121], ["La", "2b", 0.5, 0.1331, 0.674], ["La", "2b", 0.5, 0.366, 0.1543], ["O", "2a", 0, 0.0294, 0.7373], ["O", "2a", 0, 0.2623, 0.6017], ["O", "2a", 0, 0.3404, 0.3142], ["O", "2a", 0, 0.4395, 0.0216], ["O", "2b", 0.5, 0.0677, 0.4621], ["O", "2b", 0.5, 0.177, 0.1829], ["O", "2b", 0.5, 0.2376, 0.8757], ["O", "2b", 0.5, 0.4556, 0.7273]], "relaxed_in": "r²SCAN", "starting_structure": "a calculated one from the Materials Project"}, "values": {"bulk_modulus_GPa": 78.1, "shear_modulus_GPa": 41.8, "young_modulus_GPa": 106, "poisson_ratio": 0.27, "elastically_stable": true, "elastic_constants_GPa": {"C11": 207, "C12": 75.4, "C13": 67.2, "C22": 139, "C23": 30.9, "C33": 90.0, "C44": 41.3, "C55": 39.4, "C66": 47.4}, "density_g_per_cm3": 6.22, "hydrostatic_bulk_modulus_GPa": 69.1, "bulk_modulus_bounds_GPa": [69.1, 87.0], "shear_modulus_bounds_GPa": [40.5, 43.1], "universal_anisotropy_index": 0.58, "bulk_over_shear_modulus": 1.87, "young_moduli_along_x_y_z_GPa": [136, 111, 67.9], "linear_compressibilities_along_x_y_z_per_TPa": [-0.11, 5.16, 9.42], "longitudinal_sound_speed_km_per_s": 4.64, "transverse_sound_speed_km_per_s": 2.59, "mean_sound_speed_km_per_s": 2.89, "debye_temperature_K": 332, "minimum_lattice_thermal_conductivity_W_per_m_K": 0.82}, "ground_state": {"method": "r²SCAN", "program": "dft", "energy_above_hull_meV_per_atom": 24, "magnetic_order": "none"}, "run_times": {"this_property": ["r²SCAN relaxation in a fixed cell for the elastic constants, 6 runs (28 atoms, 48 k-points): from 1.8 min (4 steps) to 3.7 min (6 steps) on 4 vCPUs, summing to 16 min.", "r²SCAN relaxation in a fixed cell for the elastic constants (28 atoms, 48 k-points, 6 steps): 5 s on one H100 GPU.", "Together these used 65 vCPU-minutes and 5 s of an H100."]}}